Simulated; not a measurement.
{"formula": "CaPd6Al12", "space_group": "R-3m", "property": "optical response and colour of a metal", "method": {"name": "r²SCAN", "program": "dft", "known_error": "In our tests on 21 metals, its reflectance near 633 nm missed the measured one by 4 percentage points in the median, but by 19 to 28 in copper, TiN and AuAl₂, and in an earlier test by 38 in VN."}, "notes": ["The spectrum is that of independent particles, without local fields or spin–orbit coupling. The free electrons' damping isn't calculated, but taken as 0.1 eV. The transitions between bands are smeared by 0.1 eV, and their lifetimes, which would smooth peaks and dips, are left out.", "A reflectance is a flat surface's at normal incidence, and the colour is that of its mirror reflection in daylight. They and ε are means over polarisations. The film is free-standing and has that mean ε, and the sunlight is AM1.5G. The sphere is far smaller than the wavelength, and a value for a range is a mean over photon energy.", "The lowest plasmon is taken as the first energy at which ε₁ rises through zero with an ε₂ under 2, or under 5 if that zero is sharp. The strongest peak of energy loss can lie far higher. Over 8 eV ε₁ often grazes zero, so the plasmon can be many eV wide, and another zero could have counted. Its energy hasn't been tested against measurement."], "structure": {"cell": {"a": 11.348, "c": 8.673}, "sites": [["Ca", "3a", 0, 0, 0], ["Pd", "18h", 0.1415, 0.8585, 0.5796], ["Al", "18g", 0.3838, 0, 0.5], ["Al", "18h", 0.0857, 0.9143, 0.3173]], "relaxed_in": "r²SCAN", "starting_structure": "a calculated one from the Alexandria database"}, "values": {"unscreened_plasma_energy_of_free_electrons_eV": 2.32, "least_unscreened_plasma_energy_over_polarisations_eV": 2.26, "polarisation_of_plasmon_and_onset": "none, as they are those of the mean ε", "lowest_plasmon_eV": 16.44, "interband_onset_eV": null, "reflectance_percent": {"450 nm": 59, "550 nm": 61, "633 nm": 59, "650 nm": 60}, "permittivity_at_633_nm": {"ε1": 2.8, "ε2": 32}, "interband_ε2": {"0.5 eV": 52, "0.75 eV": 39, "1 eV": 43, "1.25 eV": 32, "1.5 eV": 29, "2 eV": 32, "3 eV": 17, "5 eV": 5.6}, "colour_CIELAB": {"L*": 82, "a*": -2, "b*": 0, "C*": 2}, "sunlight_absorbed_by_an_opaque_piece_percent": 40, "daylight_through_a_10_nm_film_percent": 14, "width_of_hyperbolic_range_eV": 0.0, "absorption_of_a_small_sphere_in_water_um2_per_um3": {"400 to 700 nm": 11, "700 to 1350 nm": 3.7}, "mean_interband_ε2_from_800_to_2500_nm": 38}, "ground_state": {"method": "r²SCAN", "program": "dft", "energy_above_hull_meV_per_atom": 103, "magnetic_order": "none"}, "notes_on_the_results": {"notes": ["The free electrons' plasma energy is 2.32 eV (2.3 across c and 2.4 along c). The mean ε₁ first rises through zero at 0.41 eV, but with an ε₂ of 68 that is too damped to count as a plasmon. The lowest zero that is sharp, or has little loss, is the plasmon at 16.44 eV.", "The mean ε₂ of the transitions between bands is already over 1 at 0.3 eV, the lowest energy that is looked at, so no onset is given. A clear window, in which it stays under 1 just above the plasmon, is looked for only where the plasmon lies under 5 eV.", "At 633 nm, by axis, ε is 4.5 + 37i across c and −0.65 + 21i along c. Depending on the polarisation, it reflects 62% across c and 55% along c, a contrast of 6 points by the unrounded values.", "The absorption of a small sphere of it in water has no strong, clear peak between 0.5 and 5 eV, but rises to 96 μm² per μm³ by 5 eV. The sphere's plasmon needs ε₁ near −3.5 and a small ε₂.", "From 1.09 eV to 2.02 eV, ε₁ is negative for one polarisation and positive for another, and that is the widest of several such stretches. But to count as hyperbolic it has to be larger in size than ε₂ in both, and no such range is 0.05 eV wide. Within that stretch it comes nearest at 1.44 eV, where ε is 16 + 29i across c and −5.6 + 32i along c."]}, "run_times": {"this_property": ["r²SCAN single point with independent-particle optics (19 atoms, 6×6×6 k-mesh, 209 bands, k·p interpolation between the k-points): 4.7 min on 4 vCPUs (Intel Xeon)."]}}